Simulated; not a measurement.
{"film": "amorphous In–Sc oxide (In:Sc = 5:1)", "defect": "an oxygen vacancy", "series": "Oxygen vacancies in amorphous In–Sc oxide (In:Sc = 5:1), from site to site", "method": "Plane-wave PAW DFT in our DFT code, at the one k-point (¼, ¼, ¼) and at the film's own fixed lattice. r²SCAN found the structures, with the middle of a smooth cutoff at 330 eV in the searches and then at 540 eV. HSE06, DD-PBE0 and HISS are single points at those structures, at 510 eV. DD-PBE0 has 1/ε∞ = 0.246 of exact exchange, by the film's calculated ε∞, and HISS is a double range-separated hybrid. An even number of electrons was relaxed without spin, and then tested for a lower magnetic state in r²SCAN, but in the hybrids only at saddles with a narrow gap. \"HSE06, relaxed\" is no single point, but has each structure converged again in HSE06. At each charge DFT relaxed starting structures about the site, and for a full shell that stayed there a learned potential proposed more. The lowest form at the site was taken, which needn't be the lowest in the cell. Where hops were searched, it then settled, step by step, into any lower minimum that it reaches with its electrons kept, either over less than 0.2 eV or, if that minimum is no hop away, by a way no higher than its lowest hop. Values are for the settled form unless they say otherwise. A vacancy lies at that O site of the perfect film which is left over when all O are matched to those by the least movement, so it can move while trapped electrons stay on some of the same metals. An ionised one often settles at another site, and its main level then includes that move. Annealing, which wasn't done, would let an ionised one find lower sites and the glass close up further about it, and so raise its levels. Where no other start held two electrons, some moved metals or an O by 1 to 3 Å to make room for them, and how fast such a form arises is unknown. A formation energy has the Fermi level at the conduction edge, counts O from ½O₂ and H from ½H₂ at rest, and has Kumagai and Oba's correction for a charge's images. A level (q/q′) is the Fermi level at which those charges tie. Levels are counted from the same method's conduction edge in the perfect cell, with its atoms at rest, so a negative one is in the gap and a positive one in the band. That edge is at Γ, from a 2×2×2 mesh. Electrons that spread over more than a quarter of the atoms are the band's, and give no value. Atoms' shares and charges, lengths and harmonic wavenumbers are r²SCAN's. A free energy adds the ideal gas and three modes for each atom that comes or goes, and no other change in the film's vibrations or edges. To see whether the glass itself had relaxed, each full shell's form was undone, with any missing O put back in the best of up to 25 holes. A form one hop away wasn't, and may include such a gain. It's the end of one of the lowest few hops, and others may end lower. A metal counts as bonded to O and to H within 2.65 and 2.45 Å for In and 2.7 and 2.5 Å for Sc. A bond to O is broken or made if it passes that by 0.15 Å on both sides. Coordinates are in Å from the O, the vacant site, the H or the middle of two H.", "film's_making": "The film is modelled by 6 cubic and periodic cells of 150 atoms, with no surface and no hydrogen of their own. They're fully oxidised (In at +3, Sc at +3), so no cation dopes them, and they have no carriers. A learned potential cooled each from a melt, at 30 K/ps from 1,900 to 700 K, at no pressure. Its cations began mixed at random, and cells so small can't show whether they would separate. 2 more of this film's cells were dropped for beginning to crystallise. r²SCAN relaxed the cells to zero pressure, though a cube keeps a shear stress, mostly of 1 to 2 GPa, and aged them: it put a vacancy (neutral, and +2) or a proton at each O, or a hydride beside each metal atom, relaxed, undid that and relaxed again, and kept forms that were over 0.04 eV lower with no O–O or metal–metal bond. A wider search can still find lower ones. A sputtered or ALD film isn't made so, and its structure may differ.", "known_errors": "A random sample of defects was repeated, across some tens of amorphous oxides of In or Sn with various other cations. At the same structures, 34 r²SCAN levels differed in VASP by 0.03 eV, and 70 formation energies by 0.05 (root mean squares; 2 and 4% of the gap). From each method's conduction edge, 136 levels lay on average 0.53 eV higher in r²SCAN than in the RPA with G₀W₀'s edge, and 0.38 higher in HSE06 (20 and 14% of G₀W₀'s gap). DD-PBE0's and HISS's differed from the RPA's by 2 and 4% of it (root mean squares), though their gaps are 19 and 23% wider. None of those was a one-electron level, or that of a hydroxyl's own search. The following tests are of the same methods in amorphous In–Ga–Zn oxides, and not in this film. At 34 sites r²SCAN's search was repeated with twice the effort and another seed. Of their 60 forms, 49 kept their energy within 0.05 eV. Seven came out lower, by up to 0.4 eV (about 30% of r²SCAN's gap), and four higher, by up to 0.75. Forms in five compositions were relaxed again in cells eight times as large, in r²SCAN at the lower cutoff and with no new search. Some bare vacancies then gave their electrons to the band, and fell by 0.4 to 1.5 eV (30% of r²SCAN's gap or more), so the small cell can hold forms that a film wouldn't. They were all three neutral ones whose filled level lay within 0.3 eV of the conduction edge, three of 13 from there to 0.7, and seven of nine at +1 within 0.6, but none of 13 deeper forms. With electrons kept at the defect, 39 levels moved by 0.05 eV (root mean square; 4% of that gap), and 81 formation energies by 0.06, but 20 others, in which more than five atoms move over 0.5 Å, by 0.18 (15%). Where the ionised vacancy barely stays at its site, how far it settles depends on the search. ", "lab_check": "Nothing that this method gives for defects in this film has been checked against measurements. Against six measured amorphous oxides with Sn or Mg, HSE06's gaps were on average 31% too narrow, and HISS's and DD-PBE0's 12 and 15% off (root mean squares). What follows is of the same method in oxides of In, Ga and Zn alone. We found no measured thermodynamic level or formation energy of this defect in an amorphous film, so those and their trends with composition are unchecked. In crystalline ZnO, each method makes the vacancy deep, with no stable +1 charge, as is observed. Its filled level's depth there was 32% (1.0 eV) less than its absorption peak's energy in HSE06, which misses our bar of 0.8 eV, and 9 to 11% less in DD-PBE0 and HISS. With no bar set, 53 neutral vacancies' filled levels in amorphous InGaZnO₄ were compared with the mean optical depths of states in two sorts of transistor, which were put down to vacancies only by comparison with DFT. On average HSE06's were 17 and 31% too shallow, DD-PBE0's 36 and 13% too deep, and HISS's within 15%. HSE06's gap of amorphous InGaZnO₄ is 21% under measured ones, and DD-PBE0's and HISS's are 8 to 9% over.", "cell": {"atoms": "In50 Sc10 O90", "side_Å": 12.49, "film's_density_g/cm³": 6.45}, "site": "cell 1, site 101 (In4), an O that was chosen at random, apart from its cell's others, but its defect then led to a lower form of the cell, in which it needn't be a typical one", "that_O_in_the_perfect_film": {"its_metals_(and_how_many_O_each_has)": "In at 2.07 Å (6 O), In at 2.07 Å (5 O), In at 2.11 Å (5 O), In at 2.32 Å (5 O)", "Bader_charge_e": -1.28, "electron's_potential_energy_over_the_mean_at_O_eV": -0.42, "atoms_within_3.5_Å_xyz": "O 0.00 0.00 0.00; In -0.91 -1.73 0.69; In 0.42 0.10 -2.03; In 1.38 0.67 1.46; In -1.68 1.60 0.09; O -2.43 -0.14 0.83; O 2.17 1.51 -0.42; O -1.40 1.30 -2.02; O 1.97 -1.43 -1.63; O -0.08 1.23 2.85; O 0.31 -1.54 2.69; O -0.29 3.04 0.83; O 2.87 -0.81 1.10; O 0.50 -3.35 0.55"}, "cell's_gap_eV": {"r²SCAN": 1.41, "HSE06": 2.32, "DD-PBE0": 2.98, "HISS": 3.17, "HSE06, relaxed": 2.38}, "calculated_static_permittivity_in_the_correction": 18.0, "charges": [{"charge": "+2", "starting_structures": "28, of which 2 went to another place or bonding", "has_settled_at_another_O_site": {"its_metals_(and_how_many_O_each_has)": "Sc at 2.02 Å (6 O), In at 2.03 Å (5 O), In at 2.20 Å (6 O), In at 2.63 Å (6 O)", "Bader_charge_e": -1.33, "electron's_potential_energy_over_the_mean_at_O_eV": 0.42}, "from_the_chosen_site_Å": 2.58, "film's_change": {"furthest_move": "O by 2.09 Å", "move_over_0.5_Å": "1 O", "bonds_broken": "1 Sc–O", "bonds_made": "2 In–O"}, "atoms_within_3.5_Å_xyz": "O 1.95 0.21 -0.70; Sc -0.97 -0.76 1.74; O -1.96 -0.91 -0.06; In 0.78 2.03 -0.90; In 1.63 -1.76 -0.23; O 0.12 -2.38 0.99; O -1.11 2.48 -0.30; In -1.34 -1.39 -2.00; In -2.74 1.12 -0.20; O 0.36 -2.55 -1.78; O -2.36 0.69 1.98; O -2.06 0.68 -2.32; O 2.23 1.35 2.03; O 1.04 1.48 -2.92; O 0.19 -0.10 3.44", "formation_energy_eV": {"r²SCAN": 2.72, "HSE06": 2.82, "DD-PBE0": 3.43, "HISS": 3.91, "HSE06, relaxed": 2.92}, "of_which_the_images'_correction_in_r²SCAN_eV": 0.32, "a_lower_form_one_hop_away": {"hop": "the vacancy moves", "barrier_in_r²SCAN_eV": 0.24, "formation_energy_eV": {"r²SCAN": 2.02, "HSE06": 2.08, "DD-PBE0": 2.68, "HISS": 3.11, "HSE06, relaxed": 2.15}}, "formation_energy_at_the_chosen_site,_before_it_settles_eV": {"r²SCAN": 3.26, "HSE06": 3.36, "DD-PBE0": 3.97, "HISS": 4.48, "HSE06, relaxed": 3.44}}, {"charge": "+1", "starting_structures": "4", "trapped_electrons": {"of_the_highest_filled_level": "In with 4 O has 18% (and gains 0.37 e), In with 5 O has 11% (and gains 0.21 e)", "closest_of_those_metals": "In–In at 3.18 Å, against 3.54 in the perfect film"}, "film's_change": {"furthest_move": "O by 0.62 Å", "move_over_0.5_Å": "2 O"}, "trapped_electrons'_Kohn–Sham_level_eV": {"r²SCAN": -0.52, "HSE06": -0.95, "DD-PBE0": -1.58, "HISS": -1.45, "HSE06, relaxed": -0.97}, "formation_energy_eV": {"r²SCAN": 3.15, "HSE06": 3.12, "DD-PBE0": 3.44, "HISS": 3.95, "HSE06, relaxed": 3.18}, "of_which_the_images'_correction_in_r²SCAN_eV": 0.08}, {"charge": "0", "starting_structures": "36", "trapped_electrons": {"of_the_highest_filled_level": "In with 4 O has 18% (and gains 0.62 e), In with 5 O has 14% (and gains 0.45 e)", "closest_of_those_metals": "In–In at 2.86 Å, against 3.54 in the perfect film"}, "film's_change": {"furthest_move": "O by 0.70 Å", "move_over_0.5_Å": "2 O and 1 In", "bonds_broken": "3 In–O", "bonds_made": "2 In–O"}, "atoms_within_3.5_Å_xyz": "In 0.35 0.02 -1.81; In -0.82 -1.64 0.19; In 1.33 0.32 1.67; O 1.74 1.25 -0.32; O -2.06 0.01 0.97; In -1.83 1.84 0.12; O -1.41 1.36 -1.89; O -0.06 1.24 2.92; O 2.23 -1.59 -1.60; O 0.60 -1.42 2.86; O -0.34 3.14 0.88; O 3.01 -0.86 1.08; O 0.61 -3.28 0.51", "trapped_electrons'_Kohn–Sham_level_eV": {"r²SCAN": -0.66, "HSE06": -1.16, "DD-PBE0": -1.8, "HISS": -1.66, "HSE06, relaxed": -1.25}, "formation_energy_eV": {"r²SCAN": 2.9, "HSE06": 2.68, "DD-PBE0": 2.68, "HISS": 3.13, "HSE06, relaxed": 2.69}}], "level_(+2/0)_from_the_conduction_edge_eV": {"r²SCAN": 0.09, "HSE06": -0.07, "DD-PBE0": -0.37, "HISS": -0.39, "HSE06, relaxed": -0.11}, "that_level_with_the_lower_forms_one_hop_away_eV": {"r²SCAN": 0.44, "HSE06": 0.3, "DD-PBE0": 0.0, "HISS": 0.01, "HSE06, relaxed": 0.27}, "stable_charge_at_the_conduction_edge,_before_any_hop": {"r²SCAN": "+2", "HSE06": "0", "DD-PBE0": "0", "HISS": "0", "HSE06, relaxed": "0"}, "those_methods_agree_on_it": false, "levels_with_every_charge_at_the_chosen_site_eV": {"(+2/0)": {"r²SCAN": -0.18, "HSE06": -0.34, "DD-PBE0": -0.64, "HISS": -0.68, "HSE06, relaxed": -0.38}, "(+2/+1)": {"r²SCAN": -0.12, "HSE06": -0.24, "DD-PBE0": -0.53, "HISS": -0.54, "HSE06, relaxed": -0.26}, "(+1/0)": {"r²SCAN": -0.25, "HSE06": -0.45, "DD-PBE0": -0.75, "HISS": -0.82, "HSE06, relaxed": -0.49}}, "correlation_energy_U_there,_the_second_electron's_level_less_the_first's_eV": {"r²SCAN": -0.13, "HSE06": -0.21, "DD-PBE0": -0.22, "HISS": -0.28, "HSE06, relaxed": -0.23}, "notes": ["Adding this defect and undoing it lowered the cell by 0.84 eV in r²SCAN, so the search began again from the lower cell, in which the chosen O may have moved, and all values are counted from that.", "At charge +1, in r²SCAN, the highest filled level lies over the conduction edge or within 0.6 eV of it, so in a larger cell the band may take its electrons.", "In HSE06, DD-PBE0, HISS and relaxed HSE06, the other charge is the stable one after that hop."], "note_on_the_runs": "A run of rough relaxations has up to four, with the time of all and the steps of the longest.", "run_times": ["rough r²SCAN relaxations of a search, in our DFT code, 94 runs (149 to 150 atoms): 57 to 1,915 s each on 4 vCPUs (AMD EPYC, AMD EPYC 9755, Intel Xeon).", "relaxations with a learned potential, and not DFT, 6 runs (149 atoms): 4 to 12 s each on one shared H100.", "r²SCAN relaxation and single point, in our DFT code, 8 runs (149 to 150 atoms): 313 to 1,460 s each on 8 vCPUs (AMD EPYC 9755, Intel Xeon, Intel Xeon 6975P-C).", "single points in HSE06, DD-PBE0, HISS, with the search for lower states, in our DFT code, 5 runs (149 to 150 atoms): 39 to 163 s each on one H100.", "HSE06 relaxation and single point, in our DFT code, 5 runs (149 to 150 atoms): 20 to 52 s each on one H100.", "the molecule O₂ in each method, in our DFT code (2 atoms): 246 s on 8 vCPUs (AMD EPYC).", "r²SCAN force constants by finite differences, in our DFT code (150 atoms): 370 s on 8 vCPUs (Intel Xeon).", "single points in r²SCAN, HSE06, DD-PBE0, HISS, with the search for lower states, in our DFT code (150 atoms): 107 s on one H100.", "single points in HSE06, with the search for lower states, in our DFT code (150 atoms): 33 s on one H100."]}